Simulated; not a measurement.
{"formula": "Pd5B2", "space_group": "C2/c", "property": "shifts of the vibrations at Γ with pressure", "method": {"name": "harmonic modes at Γ, from force constants by perturbation theory in r²SCAN, in cells with 2% less and more volume, with the shape and atoms relaxed", "program": "The DFT code, with our own scripts for the modes and their slopes", "known_error": "In our only test on a metal, Sb, the slope was nearly twice the measured one, while in 14 insulators without moments, half of 62 measured slopes, all under 10 cm⁻¹ per GPa, were met within 0.4."}, "notes": ["A Grüneisen parameter is −d ln ν/d ln V, and a slope is that times the frequency over the bulk modulus, both at zero pressure and 0 K.", "In our tests, two codes' Grüneisen parameters differed by up to 0.15 for lines above 170 cm⁻¹, and mostly by up to 0.4 for those from 90 to 150, and none under 90 was compared. For a line near 90 cm⁻¹ that pressure softens fast, they were −5.9 and −4.4.", "In our tests on 20 non-magnetic metals in r²SCAN, 1.5 times the k-points along each axis changed the highest line's Grüneisen parameter by 3% or less in 18, and by 10 and 14% in the other two.", "The cell's angles change too, so the axes' changes needn't add up to the volume's.", "The k-points can move a metal's low modes far: in our tests a denser mesh raised one by half in one metal, and made a large imaginary one real in another."], "caution": "Some of these results are doubtful; see the notes after them.", "values": {"highest_mode_slope_cm-1_per_GPa": 3.6, "highest_mode_gruneisen_parameter": 1.32, "least_gruneisen_parameter_of_modes_from_50_cm-1": 1.18, "modes": [{"frequency_cm-1": 73, "symmetry": "Ag", "allowed_in": "Raman", "gruneisen_parameter": 2.3, "slope_cm-1_per_GPa": 0.8, "kinetic_energy_and_motion": "Pd 100%"}, {"frequency_cm-1": 75, "symmetry": "Bu", "allowed_in": "infrared", "gruneisen_parameter": 3.9, "slope_cm-1_per_GPa": 1.5, "kinetic_energy_and_motion": "Pd 99%"}, {"frequency_cm-1": 75, "symmetry": "Au", "allowed_in": "infrared", "gruneisen_parameter": 1.6, "slope_cm-1_per_GPa": 0.6, "kinetic_energy_and_motion": "Pd 94%"}, {"frequency_cm-1": 102, "symmetry": "Bg", "allowed_in": "Raman", "gruneisen_parameter": 3.4, "slope_cm-1_per_GPa": 1.8, "kinetic_energy_and_motion": "Pd 99%"}, {"frequency_cm-1": 104, "symmetry": "Ag", "allowed_in": "Raman", "gruneisen_parameter": 3.4, "slope_cm-1_per_GPa": 1.8, "kinetic_energy_and_motion": "Pd 99%"}, {"frequency_cm-1": 106, "symmetry": "Bu", "allowed_in": "infrared", "gruneisen_parameter": 2.3, "slope_cm-1_per_GPa": 1.2, "kinetic_energy_and_motion": "Pd 95%"}, {"frequency_cm-1": 109, "symmetry": "Bg", "allowed_in": "Raman", "gruneisen_parameter": 2.1, "slope_cm-1_per_GPa": 1.2, "kinetic_energy_and_motion": "Pd 100%"}, {"frequency_cm-1": 110, "symmetry": "Ag", "allowed_in": "Raman", "gruneisen_parameter": 3.0, "slope_cm-1_per_GPa": 1.7, "kinetic_energy_and_motion": "Pd 99%"}, {"frequency_cm-1": 116, "symmetry": "Au", "allowed_in": "infrared", "gruneisen_parameter": 2.5, "slope_cm-1_per_GPa": 1.4, "kinetic_energy_and_motion": "Pd 100%"}, {"frequency_cm-1": 118, "symmetry": "Bu", "allowed_in": "infrared", "gruneisen_parameter": 3.9, "slope_cm-1_per_GPa": 2.3, "kinetic_energy_and_motion": "Pd 98%"}, {"frequency_cm-1": 126, "symmetry": "Bg", "allowed_in": "Raman", "gruneisen_parameter": 2.2, "slope_cm-1_per_GPa": 1.4, "kinetic_energy_and_motion": "Pd 96%"}, {"frequency_cm-1": 142, "symmetry": "Ag", "allowed_in": "Raman", "gruneisen_parameter": 2.5, "slope_cm-1_per_GPa": 1.8, "kinetic_energy_and_motion": "Pd 99%"}, {"frequency_cm-1": 144, "symmetry": "Ag", "allowed_in": "Raman", "gruneisen_parameter": 2.5, "slope_cm-1_per_GPa": 1.8, "kinetic_energy_and_motion": "Pd 98%"}, {"frequency_cm-1": 145, "symmetry": "Bu", "allowed_in": "infrared", "gruneisen_parameter": 3.0, "slope_cm-1_per_GPa": 2.2, "kinetic_energy_and_motion": "Pd 93%"}, {"frequency_cm-1": 157, "symmetry": "Au", "allowed_in": "infrared", "gruneisen_parameter": 1.9, "slope_cm-1_per_GPa": 1.5, "kinetic_energy_and_motion": "Pd 99%"}, {"frequency_cm-1": 163, "symmetry": "Bg", "allowed_in": "Raman", "gruneisen_parameter": 1.3, "slope_cm-1_per_GPa": 1.1, "kinetic_energy_and_motion": "Pd 92%"}, {"frequency_cm-1": 165, "symmetry": "Au", "allowed_in": "infrared", "gruneisen_parameter": 1.6, "slope_cm-1_per_GPa": 1.3, "kinetic_energy_and_motion": "Pd 95%"}, {"frequency_cm-1": 170, "symmetry": "Ag", "allowed_in": "Raman", "gruneisen_parameter": 2.47, "slope_cm-1_per_GPa": 2.1, "kinetic_energy_and_motion": "Pd 99%"}, {"frequency_cm-1": 172, "symmetry": "Bg", "allowed_in": "Raman", "gruneisen_parameter": 2.72, "slope_cm-1_per_GPa": 2.4, "kinetic_energy_and_motion": "Pd 99%"}, {"frequency_cm-1": 172, "symmetry": "Bu", "allowed_in": "infrared", "gruneisen_parameter": 2.68, "slope_cm-1_per_GPa": 2.3, "kinetic_energy_and_motion": "Pd 98%"}, {"frequency_cm-1": 184, "symmetry": "Au", "allowed_in": "infrared", "gruneisen_parameter": 2.25, "slope_cm-1_per_GPa": 2.1, "kinetic_energy_and_motion": "Pd 96%"}, {"frequency_cm-1": 187, "symmetry": "Ag", "allowed_in": "Raman", "gruneisen_parameter": 2.19, "slope_cm-1_per_GPa": 2.1, "kinetic_energy_and_motion": "Pd 97%"}, {"frequency_cm-1": 193, "symmetry": "Bg", "allowed_in": "Raman", "gruneisen_parameter": 2.06, "slope_cm-1_per_GPa": 2.0, "kinetic_energy_and_motion": "Pd 93%"}, {"frequency_cm-1": 207, "symmetry": "Bg", "allowed_in": "Raman", "gruneisen_parameter": 1.94, "slope_cm-1_per_GPa": 2.0, "kinetic_energy_and_motion": "Pd 98%"}, {"frequency_cm-1": 208, "symmetry": "Au", "allowed_in": "infrared", "gruneisen_parameter": 1.9, "slope_cm-1_per_GPa": 2.0, "kinetic_energy_and_motion": "Pd 98%"}, {"frequency_cm-1": 228, "symmetry": "Bu", "allowed_in": "infrared", "gruneisen_parameter": 1.93, "slope_cm-1_per_GPa": 2.2, "kinetic_energy_and_motion": "Pd 98%"}, {"frequency_cm-1": 228, "symmetry": "Bg", "allowed_in": "Raman", "gruneisen_parameter": 2.08, "slope_cm-1_per_GPa": 2.4, "kinetic_energy_and_motion": "Pd 86%"}, {"frequency_cm-1": 252, "symmetry": "Bu", "allowed_in": "infrared", "gruneisen_parameter": 3.99, "slope_cm-1_per_GPa": 5.1, "kinetic_energy_and_motion": "B 81%, Pd 19%; stretches Pd–B"}, {"frequency_cm-1": 280, "symmetry": "Bg", "allowed_in": "Raman", "gruneisen_parameter": 3.63, "slope_cm-1_per_GPa": 5.2, "kinetic_energy_and_motion": "B 74%, Pd 26%; stretches Pd–B"}, {"frequency_cm-1": 295, "symmetry": "Au", "allowed_in": "infrared", "gruneisen_parameter": 3.26, "slope_cm-1_per_GPa": 4.9, "kinetic_energy_and_motion": "B 86%; stretches Pd–B"}, {"frequency_cm-1": 380, "symmetry": "Ag", "allowed_in": "Raman", "gruneisen_parameter": 2.25, "slope_cm-1_per_GPa": 4.3, "kinetic_energy_and_motion": "B 98%; stretches Pd–B"}, {"frequency_cm-1": 409, "symmetry": "Bg", "allowed_in": "Raman", "gruneisen_parameter": 1.92, "slope_cm-1_per_GPa": 4.0, "kinetic_energy_and_motion": "B 91%; stretches Pd–B"}, {"frequency_cm-1": 413, "symmetry": "Au", "allowed_in": "infrared", "gruneisen_parameter": 1.88, "slope_cm-1_per_GPa": 3.9, "kinetic_energy_and_motion": "B 92%; stretches Pd–B"}, {"frequency_cm-1": 438, "symmetry": "Bu", "allowed_in": "infrared", "gruneisen_parameter": 1.89, "slope_cm-1_per_GPa": 4.2, "kinetic_energy_and_motion": "B 94%; stretches Pd–B"}, {"frequency_cm-1": 438, "symmetry": "Ag", "allowed_in": "Raman", "gruneisen_parameter": 2.0, "slope_cm-1_per_GPa": 4.5, "kinetic_energy_and_motion": "B 95%; stretches Pd–B"}, {"frequency_cm-1": 493, "symmetry": "Bu", "allowed_in": "infrared", "gruneisen_parameter": 1.18, "slope_cm-1_per_GPa": 3.0, "kinetic_energy_and_motion": "B 97%; stretches Pd–B"}, {"frequency_cm-1": 508, "symmetry": "Ag", "allowed_in": "Raman", "gruneisen_parameter": 1.2, "slope_cm-1_per_GPa": 3.1, "kinetic_energy_and_motion": "B 98%; stretches Pd–B"}, {"frequency_cm-1": 512, "symmetry": "Bg", "allowed_in": "Raman", "gruneisen_parameter": 1.31, "slope_cm-1_per_GPa": 3.4, "kinetic_energy_and_motion": "B 98%; stretches Pd–B"}, {"frequency_cm-1": 541, "symmetry": "Au", "allowed_in": "infrared", "gruneisen_parameter": 1.32, "slope_cm-1_per_GPa": 3.6, "kinetic_energy_and_motion": "B 98%; stretches Pd–B"}], "bulk_modulus_GPa": 197, "percent_change_of_axes_for_1_percent_of_volume": {"a": 0.43, "b": 0.26, "c": 0.31}}, "structure": {"cell": {"a": 12.866, "b": 4.96, "c": 5.492, "beta": 97.11}, "sites": [["Pd", "4e", 0, 0.0689, 0.25], ["Pd", "8f", 0.0962, 0.4089, 0.9193], ["Pd", "8f", 0.2121, 0.0708, 0.3149], ["B", "8f", 0.1144, 0.2014, 0.5782]], "relaxed_in": "r²SCAN", "starting_structure": "a measured one from the Crystallography Open Database"}, "ground_state": {"method": "r²SCAN", "program": "dft", "energy_above_hull_meV_per_atom": 8, "magnetic_order": "none"}, "notes_on_the_results": {"notes": ["If it's really a metal, free electrons largely hide the infrared lines.", "A separate calculation of its harmonic spectrum, by frozen waves, found no imaginary mode at its own wavevectors."]}, "run_times": {"this_property": ["r²SCAN relaxation in a fixed cell, 9 runs (14 atoms, 540 k-points): from 21 s (3 steps) to 34 s (4 steps) on 16 vCPUs (AMD EPYC), summing to 4.2 min.", "r²SCAN DFPT Γ-point phonons with their ground state, 3 runs (14 atoms, 540 k-points): 44 to 58 min each on 16 vCPUs (AMD EPYC), summing to 2.7 h.", "Together these used 44 vCPU-hours."]}}